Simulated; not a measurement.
{"formula": "Sr2Au3Ga4Sb", "space_group": "P-4m2", "property": "Mössbauer parameters", "of": {"nucleus": "197Au"}, "method": {"name": "r²SCAN", "program": "dft", "known_error": "Those of linear gold(I) were 11 to 38% too small, and those of square-planar gold(III) up to 1.9 mm/s off, most of all where the measured one is near zero."}, "notes": ["Spin–orbit coupling is left out, which can move the gradients at and beside Au and Sb. In our tests it moved some heavy elements' by next to nothing, and Bi's in Bi₂Se₃ by over half.", "The line was fitted to shifts from −1.47 to +2.45 mm/s, so one outside that range may be further off."], "caution": "Some of these results are doubtful; see the notes after them.", "values": {"sites": {"Au1": {"isomer_shift_mm_per_s": null, "quadrupole_splitting_mm_per_s": -1.47, "Vzz_1e21_V_per_m2": -13.9, "asymmetry": 0, "Vzz_axis": "along c"}, "Au2": {"isomer_shift_mm_per_s": null, "quadrupole_splitting_mm_per_s": -0.17, "Vzz_1e21_V_per_m2": -1.48, "asymmetry": 0.75, "Vzz_axis": "along c (towards a neighbouring Ga)"}}}, "structure": {"cell": {"a": 4.51, "c": 10.972}, "sites": [["Sr", "2g", 0, 0.5, 0.2583], ["Au", "1a", 0, 0, 0], ["Au", "2g", 0, 0.5, 0.6224], ["Ga", "1c", 0.5, 0.5, 0.5], ["Ga", "1d", 0, 0, 0.5], ["Ga", "2g", 0, 0.5, 0.8528], ["Sb", "1b", 0.5, 0.5, 0]], "relaxed_in": "r²SCAN", "starting_structure": "a calculated one from the Alexandria database"}, "ground_state": {"method": "r²SCAN", "program": "dft", "energy_above_hull_meV_per_atom": 68, "magnetic_order": "none"}, "notes_on_the_results": {"notes": ["The parameters are for atoms at rest. Velocities are for the γ ray of 77.3 keV. The splitting has the sign of eQVzz, for the ground level's tabulated quadrupole moment Q of +547 mb (Stone, IAEA, INDC(NDS)-0833, 2021). A site's number counts its element's sites in the structure's order.", "At Au1 the isomer shift comes out as +3.15 mm/s.", "At Au2 the isomer shift comes out as +4.51 mm/s.", "At Au2, a coarser mesh of k-points changes the quadrupole splitting by 0.03 mm/s.", "By Löwdin's projections in the DFT code, Au1's d orbitals hold 9.64 electrons, and dxy + dx²−y² − (dxz + dyz)/2 − dz² is +0.01, with z along the axis of Vzz; Au2's d orbitals hold 9.55 electrons, and dxy + dx²−y² − (dxz + dyz)/2 − dz² is −0.01, with z along the axis of Vzz. These counts move charge from anions to cations, so they compare only between sites with like neighbours, and to about 0.03 electron. A positive imbalance makes Vzz more positive, but uneven p orbitals, which aren't counted, often outweigh it.", "The isomer shift is against a source in Pt, from the density at the nucleus by a straight line that is fitted to the measured shifts of 12 sites. It misses those by nearly a fifth of their range, so the shift isn't given as a value."]}, "run_times": {"this_property": ["r²SCAN single point with electric field gradients (10 atoms, 1,690 k-points): 3.1 min on 4 vCPUs (Intel Xeon).", "r²SCAN single point with electric field gradients on a coarser k-mesh as a check (10 atoms, 784 k-points): 36 s on 4 vCPUs (Intel Xeon).", "r²SCAN single point (10 atoms, 384 k-points): 52 s on 4 vCPUs (Intel Xeon).", "Together these used 18 vCPU-minutes."]}}